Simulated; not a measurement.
{"formula": "Pb2As3O6Br", "space_group": "P2_1/m", "property": "Seebeck coefficient against doping and temperature", "of": {"carriers": "electrons"}, "method": {"name": "Boltzmann equation at a constant relaxation time, on HSE06's bands with spin–orbit coupling, as our own script fitted them to its levels and r²SCAN's", "program": "The DFT code and BoltzTraP2 26.3.1", "known_error": "In our only tests with gaps over 1 eV in r²SCAN, on three oxides and TiCoSb, whose gaps reach 2.2 eV, it fell short of all 14 measured coefficients, typically by a third. Our checks add no k-points between the lines that a note describes, so a value can occasionally be off by several times what they show, above all where many bands cross near an edge, as in a supercell."}, "notes": ["Each mass is that of one parabolic band with as many electrons and the same conductivity or Seebeck coefficient.", "The values without an axis are for grains of all orientations side by side. In so low a symmetry the axes are the conductivity's principal ones, which are found anew at each doping and temperature.", "While one sign of carrier conducts, the coefficient depends on how the relaxation time changes with energy, and not on its length. The second set of values has scattering in proportion to the density of states, which in doped crystals missed measurements by more, nearly always falling short, and sometimes had the wrong sign.", "The highest power factor is sought among the dopings of 10¹⁷ to 10²¹ per cm³ that give the coefficient the carriers' own sign, and leave the Fermi level within 0.5 eV of the gap.", "Doping only moves the Fermi level in the static crystal's bands, which is crude at 10²¹ per cm³. Phonon drag and polarons are left out, and whether the crystal can be so doped or so heated isn't calculated.", "The remaining notes are on the crystal's structure and ground state.", "The gap in r²SCAN is typically 20 to 30% too narrow, by our tests.", "With spin–orbit coupling a gap in r²SCAN is usually too narrow, so it needn't be nearer the real one than the gap without."], "values": {"net_doping_per_cm3": [1e+18, 1e+19, 1e+20, 1e+21], "seebeck_coefficient_microvolt_per_K": {"300 K": [-580, -382, -194, -64], "600 K": [-675, -477, -282, -108], "900 K": [-723, -524, -327, -138]}, "seebeck_coefficient_with_scattering_by_density_of_states_microvolt_per_K": {"300 K": [-527, -330, -136, -13], "600 K": [-610, -412, -217, -53], "900 K": [-665, -467, -270, -90]}, "seebeck_coefficient_by_axis_microvolt_per_K": {"best conducting": {"300 K": [-594, -396, -211, -84], "600 K": [-696, -498, -303, -122], "900 K": [-736, -538, -340, -145]}, "second": {"300 K": [-562, -364, -173, -13], "600 K": [-637, -439, -242, -61], "900 K": [-690, -491, -294, -113]}, "third": {"300 K": [-566, -368, -176, -14], "600 K": [-645, -447, -251, -84], "900 K": [-704, -506, -310, -134]}}, "conductivity_over_relaxation_time_1e18_per_ohm_m_s": {"300 K": [0.018, 0.17, 1.7, 11], "600 K": [0.012, 0.12, 1.2, 8.8], "900 K": [0.0092, 0.092, 0.89, 7.2]}, "conductivity_over_relaxation_time_by_axis_1e18_per_ohm_m_s": {"best conducting": {"300 K": [0.029, 0.29, 2.8, 23], "600 K": [0.024, 0.24, 2.3, 20], "900 K": [0.019, 0.19, 1.9, 16]}, "second": {"300 K": [0.018, 0.18, 1.7, 6.8], "600 K": [0.01, 0.1, 0.95, 5.1], "900 K": [0.0064, 0.063, 0.6, 4.0]}, "third": {"300 K": [0.0057, 0.056, 0.52, 2.1], "600 K": [0.0033, 0.033, 0.31, 1.7], "900 K": [0.0022, 0.022, 0.21, 1.5]}}, "fermi_level_above_the_conduction_band_bottom_eV": {"300 K": [-0.11, -0.05, 0.02, 0.13], "600 K": [-0.29, -0.17, -0.05, 0.11], "900 K": [-0.5, -0.32, -0.14, 0.07]}, "conductivity_mass_in_electron_masses": {"300 K": [1.6, 1.6, 1.7, 2.6], "600 K": [2.3, 2.3, 2.4, 3.2], "900 K": [3.1, 3.1, 3.2, 3.9]}, "seebeck_mass_in_electron_masses": {"300 K": [2.0, 2.0, 2.0, 2.2], "600 K": [2.0, 2.0, 2.1, 2.0], "900 K": [2.0, 2.0, 2.0, 1.8]}, "highest_power_factor_over_relaxation_time_1e10_W_per_m_K2_s": {"300 K": 6.7, "600 K": 13, "900 K": 15}, "doping_at_that_power_factor_per_cm3": {"300 K": 2e+20, "600 K": 4e+20, "900 K": 5e+20}, "seebeck_coefficient_at_that_power_factor_microvolt_per_K": {"300 K": -144, "600 K": -173, "900 K": -187}, "gap_of_these_bands_eV": 4.06}, "structure": {"cell": {"a": 8.344, "b": 5.378, "c": 10.776, "beta": 107.48}, "sites": [["Pb", "2e", 0.0315, 0.25, 0.221], ["Pb", "2e", 0.157, 0.25, 0.6076], ["As", "2e", 0.6002, 0.25, 0.1845], ["As", "2e", 0.6037, 0.25, 0.8352], ["As", "2e", 0.7346, 0.25, 0.5831], ["O", "2e", 0.7655, 0.25, 0.7597], ["O", "2e", 0.7998, 0.25, 0.2977], ["O", "4f", 0.1185, 0.509, 0.4087], ["O", "4f", 0.4809, 0.0032, 0.7368], ["Br", "2e", 0.1919, 0.25, 0.9236]], "relaxed_in": "r²SCAN", "starting_structure": "a calculated one from the Materials Project"}, "ground_state": {"method": "r²SCAN", "program": "dft", "energy_above_hull_meV_per_atom": 0, "magnetic_order": "none"}, "notes_on_the_results": {"notes": ["The bands are r²SCAN's, corrected by a fit to HSE06's own levels at 36 k-points. Near the edges the fit misses a point that is left out of it by about 3 meV, on average.", "The bands have a gap of 4.06 eV, against a gap of 3.41 eV in r²SCAN with spin–orbit coupling.", "Within 0.3 eV of their bottom, the conduction bands have minima at the zone-boundary point k = (0.5, 0, −0.5) (one valley), at the zone-boundary point k = (0.5, 0, −0.5) (one valley, 0.08 eV higher) and at the zone-boundary point k = (0, 0, 0.5) (one valley, 0.12 eV higher). Here k is in the reciprocal axes of the conventional cell. Valleys with a barrier of under 15 meV between them count as one. Where two bands cross, the interpolation can make the crossing look like a valley.", "The sums count the calculated bands' states within 1.2 eV of the band edges, with BoltzTraP2's limit on the Fermi function's argument (fd._FD_XMAX) set to 60. For the second set, our script finds the mean squared velocity at each energy in bins of 0.005 meV, on up to eight randomly shifted k-meshes.", "BoltzTraP2 interpolated the bands from 332 k-points that symmetry leaves distinct, and misses further points near the edges by about 1 meV. The crystal's lattice planes lie up to 10.3 Å apart, so each k-point near a band edge was put on a line of 12 across the zone, at right angles to those planes. As a check, the sums were repeated with lines of half as many, and with a Fourier series that is smoother from one line to the next, each time with other random shifts. That changes the given tables of Seebeck coefficients and conductivities by 1% or less, with a coefficient's size taken as at least 86 μV/K and at most 500."]}, "run_times": {"this_property": ["r²SCAN+SOC single point with band energies, 5 runs (24 atoms, 24 k-points): from 27 s (bands at 6 k-points) to 96 s (bands at 54 k-points) on 16 vCPUs (Intel Xeon), summing to 5.1 min.", "Gaussian-process model of a hybrid's correction to the bands, 3 runs: 1 to 2 s each on 4 vCPUs (Intel Xeon), summing to 4 s.", "HSE06+SOC single point with band energies, 5 runs (24 atoms, 12 k-points, bands at 6 k-points, light settings): 3.4 to 6.7 min each on 32 vCPUs (Intel Xeon), summing to 22 min.", "r²SCAN+SOC single point with band energies, 4 runs (24 atoms, 24 k-points, bands at 53 k-points): 54 s to 3.3 min each on 16 vCPUs (Intel Xeon), summing to 7.0 min.", "BoltzTraP2, band interpolation and Boltzmann transport, 3 runs (24 atoms, 17 bands): from 18 s to 22 s (both of those: 332 irreducible k-points) on 4 vCPUs (AMD EPYC), summing to 61 s.", "BoltzTraP2, band interpolation and search for valleys (24 atoms, 17 bands, 126 irreducible k-points): 3 s on 4 vCPUs (AMD EPYC).", "Together these used 15 vCPU-hours."]}}